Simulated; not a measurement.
{"formula": "K2TlNp2O7", "space_group": "P-1", "property": "altermagnetism and spin splitting", "method": {"name": "r²SCAN+U (U = 1 eV on Np)", "program": "dft", "known_error": "Its classing of a given order agreed with a second analysis for all 137 antiferromagnets in our tests, so it is as sure as the calculated order and structure."}, "notes": ["The values leave out spin–orbit coupling.", "The remaining notes are on the crystal's structure and ground state.", "The moments on neptunium are the spins alone, without the orbital moment, which opposes the spin and is usually as large or larger. The real moments on neptunium, and their order, may be quite different, or they may vanish.", "With spin–orbit coupling a gap in r²SCAN+U is usually too narrow, so it needn't be nearer the real one than the gap without.", "r²SCAN+U can choose the wrong magnetic order, or give one to a crystal that really has none.", "With a U, an order of the f orbitals can distort a crystal far more than it really does."], "values": {"is_altermagnet": false, "largest_spin_moment_within_a_sphere_μB": 1.65}, "structure": {"cell": {"a": 6.12, "b": 6.125, "c": 11.312, "alpha": 89.83, "beta": 74.47, "gamma": 89.98}, "sites": [["K", "2i", 0.0602, 0.2492, 0.3796], ["K", "2i", 0.4389, 0.2498, 0.6209], ["Tl", "2i", 0.2507, 0.2507, 0.0001], ["Np", "2i", 0.1519, 0.7506, 0.1949], ["Np", "2i", 0.3503, 0.7494, 0.8007], ["O", "2i", 0.0629, 0.7524, 0.3699], ["O", "2i", 0.1103, 0.9884, 0.8013], ["O", "2i", 0.1109, 0.5113, 0.8023], ["O", "2i", 0.2459, 0.7491, 0.0095], ["O", "2i", 0.411, 0.4901, 0.1965], ["O", "2i", 0.412, 0.0126, 0.1975], ["O", "2i", 0.4412, 0.7483, 0.6214]], "relaxed_in": "r²SCAN+U (U = 1 eV on Np)", "starting_structure": "a calculated one from the Alexandria database"}, "ground_state": {"method": "r²SCAN+U", "program": "dft", "energy_above_hull_meV_per_atom": 45, "magnetic_order": "antiferromagnetic"}, "notes_on_the_results": {"notes": ["In the calculated order, spins are opposed in all of the Np1–Np2 pairs at 4.30 Å and in none at 4.33 Å. An element's sites are numbered as they come in the structure. The real crystal's pattern can be another.", "It isn't an altermagnet, since an inversion takes one spin's atoms to the other's, which makes the two spins' bands the same at every k-point. None of the orders that were searched is one.", "The remaining notes are on the crystal's structure and ground state.", "The crystal's structure is within 0.1 Å of space group Cmcm.", "The crystal's relaxation began in space group I4/mmm with 12 atoms in the primitive cell, and didn't keep that symmetry."]}}